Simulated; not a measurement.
{"formula": "Cs3RbNa2As2", "space_group": "P3m1", "property": "relaxed structure and formation energy", "method": {"name": "r²SCAN+rVV10", "program": "dft"}, "notes": ["A learned potential took the relaxation's first steps, and DFT finished it. No distortion of lower symmetry was looked for, except any that an order of spins or orbitals brings, so the crystal may be unstable against one.", "The hull is built from a list of measured and predicted phases of these elements, in the same method. Most of those were relaxed by a learned potential and then loosely by DFT, which in a few left the potential's cell as it was.", "A label such as Cs1 counts that element's sites, in the structure's order.", "The formation energy is relative to bcc Cs, bcc Rb, bcc Na and grey As.", "Our list of phases has no other structure of this formula, so none was compared."], "caution": "Some of these results are doubtful; see the notes after them.", "structure": {"cell": {"a": 5.422, "c": 11.96}, "sites": [["Cs", "1a", 0, 0, 0], ["Cs", "1a", 0, 0, 0.3247], ["Cs", "1b", "1/3", "2/3", 0.5092], ["Rb", "1b", "1/3", "2/3", 0.8273], ["Na", "1c", "2/3", "1/3", 0.1608], ["Na", "1c", "2/3", "1/3", 0.6763], ["As", "1a", 0, 0, 0.6745], ["As", "1b", "1/3", "2/3", 0.1616]], "relaxed_in": "r²SCAN+rVV10", "before_relaxation": {"source": "a calculated one from the Open Quantum Materials Database", "space_group": "P3m1", "cell": {"a": 5.409, "c": 12.878}, "sites": [["Cs", "1a", 0, 0, 0], ["Cs", "1a", 0, 0, 0.3117], ["Cs", "1b", "1/3", "2/3", 0.5049], ["Rb", "1b", "1/3", "2/3", 0.806], ["Na", "1c", "2/3", "1/3", 0.1572], ["Na", "1c", "2/3", "1/3", 0.6637], ["As", "1a", 0, 0, 0.6634], ["As", "1b", "1/3", "2/3", 0.1574]]}}, "values": {"formation_energy_eV_per_atom": -0.486, "energy_above_hull_meV_per_atom": 3, "cohesive_energy_eV_per_atom": 1.93, "band_gap_eV": 0.62, "gap_is_direct": false, "least_direct_gap_eV": 0.68, "density_g_per_cm3": 3.71, "volume_Å3_per_atom": 38.07, "magnetic_order": "none", "dimensions_of_bonding": 3, "is_polar": true, "nearest_neighbours_Å": {"Na–As": 3.13, "Rb–Na": 3.61, "Cs–Na": 3.67, "Cs–As": 3.68}, "neighbours": {"Cs1": "3 Na at 3.67 Å, 4 As (3 at 3.68 and 1 at 3.89 Å), 3 Rb at 3.75 Å and 1 Cs at 3.88 Å", "Cs2": "4 As (3 at 3.69 and 1 at 4.18 Å), 3 Na at 3.69 Å and 4 Cs (3 at 3.83 and 1 at 3.88 Å)", "Cs3": "4 As (3 at 3.70 and 1 at 4.16 Å), 3 Na at 3.71 Å, 1 Rb at 3.80 Å and 3 Cs at 3.83 Å", "Rb": "3 Na at 3.61 Å, 4 As (3 at 3.62 and 1 at 4.00 Å) and 4 Cs (3 at 3.75 and 1 at 3.80 Å)", "Na1": "3 As at 3.13 Å and 6 Cs (3 at 3.67 and 3 at 3.69 Å) [NaAs₃ trigonal plane]", "Na2": "3 As at 3.13 Å and 3 Rb at 3.61 Å [NaAs₃ trigonal plane]", "As1": "3 Na at 3.13 Å, 3 Rb at 3.62 Å and 5 Cs (3 at 3.70, 1 at 3.89 and 1 at 4.18 Å)", "As2": "3 Na at 3.13 Å, 7 Cs (3 at 3.68, 3 at 3.69 and 1 at 4.16 Å) and 1 Rb at 4.00 Å"}, "lowest_mixture_of_other_formulas": [{"formula": "Cs2NaAs", "space_group": "P6_3/mmc", "share_of_atoms": 0.5, "formation_energy_eV_per_atom": -0.493, "structure_is_by_analogy": true}, {"formula": "CsRbNaAs", "space_group": "P-3m1", "share_of_atoms": 0.5, "formation_energy_eV_per_atom": -0.485, "structure_is_from": "OQMD"}], "energy_above_that_mixture_meV_per_atom": 3}, "notes_on_the_results": {"notes": ["With a gap as narrow as this crystal's, r²SCAN+rVV10 can put the wrong valley lowest, as it does in Ge.", "Through its 3 As, each Na shares corners with 6 Na (Na–As–Na 120°). That count leaves out Cs and Rb.", "The crystal's strongest bonds, judged by their lengths, formed layers before its relaxation, and now form a three-dimensional network. A bond that joins them, Cs–As, has shortened from 4.48 to 4.16 Å.", "No moments survive from a start with parallel spins.", "The band gap is indirect, from H to Γ. The least direct gap lies at Γ.", "At its size, the gap in r²SCAN+rVV10 is typically 20 to 40% too narrow, by our tests, and can be under half the real one."], "on_the_method": {"known_error": "On compounds with a large volume per atom in our tests, it missed measured formation enthalpies by 0.06 eV per atom and volumes by 1.7% on average. Its competing phases and elements may have used any of our builds. Put on one zero, their energies agreed within 0.13 meV per atom in nine of ten, but about one magnetic run in fifty ended in another state."}}, "run_times": {"relaxation_and_ground_state": ["The learned potential PET-MAD, first guess at the structure, which DFT may not use (8 atoms): 18 s on 4 vCPUs (AMD EPYC).", "r²SCAN+rVV10 single point (8 atoms, 36 k-points, spin-polarised): 10 s on 4 vCPUs (AMD EPYC).", "r²SCAN+rVV10 relaxation, 2 runs (8 atoms): 6 s (81 k-points, 6 steps) and 6 s (196 k-points, 2 steps) on 16 vCPUs (AMD EPYC).", "r²SCAN+rVV10 single point with band energies (8 atoms, 72 k-points, bands at 69 k-points): 11 s on 16 vCPUs (Intel Xeon).", "r²SCAN+rVV10 single point with band energies (8 atoms, 72 k-points, bands at 19 k-points): 9 s on 4 vCPUs (AMD EPYC).", "Together these used 8.6 vCPU-minutes."]}}